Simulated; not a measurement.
{"formula": "AgPtF6", "space_group": "C2/c", "property": "magnetic ground state among collinear orders", "method": {"name": "r²SCAN", "program": "dft", "known_error": "On insulators without a U in our tests, it told rightly whether a magnet has a net moment or is an antiferromagnet in 124 of 135, missed measured ordered moments by 0.4 μB on average, and gave an order to 9 of 22 that really have none. Its competing phases and elements may have used any of our builds. Put on one zero, their energies agreed within 0.13 meV per atom in nine of ten, but about one magnetic run in fifty ended in another state."}, "notes": ["The moments are spins alone, and a site's is that within a sphere whose radius is about 0.4 of its atom's shortest bond.", "A label such as F2 counts that element's sites, in the structure's order.", "The values with spin–orbit coupling rest on a further run, with no atom moved and the spins started along c. All the others leave it out."], "caution": "Some of these results are doubtful; see the notes after them.", "values": {"magnetic_order": "antiferromagnetic", "kind_of_order_is_decided_in_this_method": false, "net_moment_μB_per_formula_unit": 0.0, "site_moments_μB": {"Ag": [0.49, -0.49], "F2": [0.08, -0.08], "F3": [0.08, -0.08]}, "with_spin_orbit": {"sizes_of_spin_moments_μB": {"Ag": 0.47}}, "without_it_on_the_same_k_points": {"sizes_of_spin_moments_μB": {"Ag": 0.49}}, "list_of_orders": [{"order": "parallel spins (0.2 μB on Pt)", "energy_meV_per_magnetic_atom": 0}, {"order": "the ground state's order (spins opposed in 2/3 of the Ag–Ag pairs at 5.05 Å and 2/3 at 5.70 Å)", "energy_meV_per_magnetic_atom": 19.0}, {"order": "spins opposed in 2/3 of the Ag–Ag pairs at 5.05 Å and 1/3 at 5.70 Å", "energy_meV_per_magnetic_atom": 39}, {"order": "spins opposed in none of the Ag–Ag pairs at 5.05 Å and all at 5.70 Å", "energy_meV_per_magnetic_atom": 44}]}, "structure": {"cell": {"a": 4.937, "b": 8.84, "c": 9.95, "beta": 95.88}, "sites": [["Ag", "4e", 0, 0.3196, 0.25], ["Pt", "4a", 0, 0, 0], ["F", "8f", 0.1266, 0.1581, 0.8881], ["F", "8f", 0.1639, 0.1459, 0.3872], ["F", "8f", 0.1661, 0.4964, 0.88]], "relaxed_in": "r²SCAN", "starting_structure": "a calculated one from the Alexandria database"}, "ground_state": {"method": "r²SCAN", "program": "dft", "energy_above_hull_meV_per_atom": 8}, "notes_on_the_results": {"notes": ["By their coarse meshes of k-points, the list's energies can be several meV off.", "The crystal's relaxation began in space group P-31c with 16 atoms in the primitive cell, and didn't keep that symmetry.", "The crystal lies 8 meV per atom above another structure of this formula, one built by analogy with a form of CuPtF₆, in space group P-1.", "The magnetic order is undecided, since the states that were compared may fill their orbitals differently. The values are for the one that ends lowest. Spins are parallel out to 4.94 Å, and opposed in all of the Ag–Ag pairs at 5.06 Å and in all at 5.46 Å. The spins form alternating (100) layers, 2.5 Å apart.", "This is the lowest state found from 13 collinear starts. The list's distances and energies, per Ag, are from rougher runs with fewer k-points, on the structure relaxed from parallel spins. With the two compared states relaxed and with the full k-points, this state lies 65 meV per Ag below parallel spins. The list leaves out the state without moments, which lies at +84.", "This order ends lower than in the list, after a relaxation that strains the crystal by up to 6.1% and shifts atoms by up to 0.16 Å.", "The starting structure's symmetry leaves electrons in a partly filled degenerate level, which this order's lower symmetry splits. Parallel spins weren't found with it split alike, so the difference between the two isn't a coupling of spins alone.", "The ground state's band edges weren't searched for again with spin–orbit coupling, so its gap with that may be too wide.", "Without a U, the gap in r²SCAN of a compound with moments on an open d shell can be several times too narrow."]}}